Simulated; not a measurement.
{"formula": "TiV2PdN", "space_group": "P4/mmm", "property": "relaxed structure and formation energy", "method": {"name": "r²SCAN", "program": "dft", "known_error": "On magnetic metals in our tests, it missed measured formation enthalpies by 0.08 eV per atom and volumes by 2% on average. Its competing phases and elements may have used any of our builds. Put on one zero, their energies agreed within 0.13 meV per atom in nine of ten, but about one magnetic run in fifty ended in another state."}, "notes": ["A learned potential took the relaxation's first steps, and DFT finished it. No distortion of lower symmetry was looked for, except any that an order of spins or orbitals brings, so the crystal may be unstable against one.", "The hull is built from a list of measured and predicted phases of these elements, in the same method. Most of those were relaxed by a learned potential and then loosely by DFT, which in a few left the potential's cell as it was.", "In our tests the cohesive energies of 22 transition metals missed by 0.4 eV per atom on average, and a compound carries its elements' errors in proportion.", "The states at the Fermi level are averaged over about 0.1 eV.", "Our list of phases has no other structure of this formula, so none was compared.", "r²SCAN can give a metal moments that are too large, or that the real one lacks, and can choose the wrong order."], "caution": "Some of these results are doubtful; see the notes after them.", "structure": {"cell": {"a": 3.936, "c": 4.138}, "sites": [["Ti", "1a", 0, 0, 0], ["V", "2e", 0, 0.5, 0.5], ["Pd", "1c", 0.5, 0.5, 0], ["N", "1b", 0, 0, 0.5]], "relaxed_in": "r²SCAN", "before_relaxation": {"source": "a calculated one from the Alexandria database", "space_group": "P4/mmm", "cell": {"a": 3.91, "c": 4.184}, "sites": [["Ti", "1a", 0, 0, 0], ["V", "2e", 0, 0.5, 0.5], ["Pd", "1c", 0.5, 0.5, 0], ["N", "1b", 0, 0, 0.5]]}}, "values": {"formation_energy_eV_per_atom": -0.901, "energy_above_hull_meV_per_atom": 37, "cohesive_energy_eV_per_atom": 5.48, "band_gap_eV": 0.0, "states_at_fermi_level_per_eV_per_atom": 0.39, "unenhanced_sommerfeld_coefficient_mJ_per_K2_per_mol_of_atoms": 0.92, "density_g_per_cm3": 7.0, "volume_Å3_per_atom": 12.82, "magnetic_order": "antiferromagnetic", "kind_of_order_is_decided_in_this_method": true, "net_moment_μB_per_formula_unit": 0.0, "dimensions_of_bonding": 3, "is_polar": false, "nearest_neighbours_Å": {"V–N": 1.97, "Ti–N": 2.07, "Ti–Pd": 2.78}, "neighbours": {"Ti": "2 N at 2.07 Å (180° apart), 4 Pd at 2.78 Å and 8 V at 2.86 Å", "V": "2 N at 1.97 Å (180° apart), 4 V at 2.78 Å, 4 Ti at 2.86 Å and 4 Pd at 2.86 Å", "Pd": "4 Ti at 2.78 Å and 8 V at 2.86 Å [cuboctahedron]", "N": "4 V at 1.97 Å and 2 Ti at 2.07 Å [NV₄Ti₂ octahedron]"}, "shortest_distances_of_other_pairs_Å": {"Ti–Ti": 3.94, "Pd–Pd": 3.94}, "lowest_mixture_of_other_formulas": [{"formula": "TiVN", "space_group": "P4/nmm", "share_of_atoms": 0.4, "formation_energy_eV_per_atom": -1.349, "structure_is_from": "our own calculations"}, {"formula": "TiPd3", "space_group": "P6_3/mmc", "share_of_atoms": 0.267, "formation_energy_eV_per_atom": -0.658, "structure_is_from": "the Materials Project"}, {"formula": "V8N", "space_group": "P4_2/mnm", "share_of_atoms": 0.2, "formation_energy_eV_per_atom": -0.387, "structure_is_from": "the Materials Project"}, {"formula": "V2N", "space_group": "P-31m", "share_of_atoms": 0.133, "formation_energy_eV_per_atom": -1.094, "structure_is_from": "the Materials Project"}], "energy_above_that_mixture_meV_per_atom": 37}, "notes_on_the_results": {"notes": ["The formation energy is relative to ω-Ti (lower in r²SCAN than its usual form), bcc V, fcc Pd (ferromagnetic in r²SCAN, unlike the real metal; the moments lower that metal by about 10 meV per Pd atom) and N₂ molecules.", "In its magnetic order, a distortion shifts atoms by up to 0.02 Å, which is averaged out in the structure that is given."]}, "run_times": {"relaxation_and_ground_state": ["The learned potential PET-OMat, first guess at the structure, which DFT may not use (5 atoms): 9 s on 4 vCPUs (Intel Xeon).", "r²SCAN single point, 13 runs: from 5 s (5 atoms, 490 k-points, light settings) to 27 s (20 atoms, 5×5×5 k-mesh, spin-polarised, light settings) on 4 vCPUs (AMD EPYC), summing to 2.6 min.", "r²SCAN single point, 5 runs (spin-polarised): from 9 s (20 atoms, 160 k-points, light settings) to 21 s (20 atoms, 350 k-points) on 16 vCPUs (AMD EPYC), summing to 71 s.", "r²SCAN relaxation (5 atoms, 588 k-points, spin-polarised, 5 steps): 21 s on 4 vCPUs (AMD EPYC).", "r²SCAN relaxation, 5 runs (spin-polarised): from 15 s (10 atoms, 7×7×7 k-mesh, 5 steps) to 28 s (20 atoms, 160 k-points, 5 steps) on 16 vCPUs, summing to 1.7 min.", "r²SCAN single point with band energies (20 atoms, 350 k-points, bands at 108 k-points, spin-polarised): 45 s on 16 vCPUs (AMD EPYC).", "Together these used 71 vCPU-minutes."]}}